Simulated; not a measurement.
{"formula": "La2Pt4As3P", "space_group": "P-4m2", "property": "orbital make-up of the electronic states", "method": {"name": "r²SCAN, with Löwdin's projections of the states", "program": "our DFT code", "known_error": "In our tests on 61 crystals, our DFT code and VASP agreed within 0.05 eV on a centre and 1 point on a share nine times in ten, but another choice of orbitals often changes a share by 10 to 60% of itself, and typically moves a centre by 0.1 eV, or by 0.3 for an early metal's d and 0.7 for a metal's p."}, "notes": ["Our DFT code projects the states on free atoms' orbitals, made orthogonal by Löwdin's method, and our own script averages over energy, so counts and shares are approximate.", "A shell's centre is the mean energy of the middle 80% of its filled states, over all its element's atoms, and its marks are the means around their 10% and 90% points. Its count includes its share of the bonds, so a formally empty shell has one too.", "Energies are from the Fermi level, and states are counted down to −12 eV, or −17 for La 5d, As 4s, As 4p and P 3p. A shell may have gaps between its marks, so its centre is a mean and needn't be a level. Weight in a distant band can pull a mark far out, and the centre too.", "Densities of states are of both spins, and are converged to about 5%, except beside narrow peaks and in dips. Those at the Fermi level are averaged over about 0.1 eV, so beside a steep edge they take in its tail.", "The rest of the states lies in shells that aren't named, such as most elements' outer s, or in no orbital, as between the atoms. Most metals' empty p shells aren't projected on, so their neighbours' counts and shares take in part of that weight.", "The d shell of La is wide enough to take in part of the neighbours' states, so its weight in the filled states and at the Fermi level can be too high.", "The f shell of La is empty in the free atom, so its count is mixed in from other states, and its weight in the filled states and at the Fermi level depends much on the projection.", "These states are calculated without spin–orbit coupling, which would split Pt 5d."], "structure": {"cell": {"a": 4.473, "c": 9.69}, "sites": [["La", "2g", 0, 0.5, 0.2519], ["Pt", "1a", 0, 0, 0], ["Pt", "1b", 0.5, 0.5, 0], ["Pt", "2g", 0, 0.5, 0.6086], ["As", "1c", 0.5, 0.5, 0.5], ["As", "2g", 0, 0.5, 0.8676], ["P", "1d", 0, 0, 0.5]], "relaxed_in": "r²SCAN", "starting_structure": "a calculated one from the Alexandria database"}, "values": {"filled_shells": {"La 5d": {"electrons_per_atom": 2.1, "centre_eV": -3.2, "lower_mark_eV": null, "upper_mark_eV": -0.6}, "La 4f": {"electrons_per_atom": 0.2, "centre_eV": -2.12, "lower_mark_eV": -5.5, "upper_mark_eV": -0.3}, "Pt 5d": {"electrons_per_atom": 8.8, "centre_eV": -3.96, "lower_mark_eV": -6.1, "upper_mark_eV": -1.6}, "As 4s": {"electrons_per_atom": 1.6, "centre_eV": -11.97, "lower_mark_eV": -13.1, "upper_mark_eV": -4.8}, "As 4p": {"electrons_per_atom": 3.5, "centre_eV": -4.58, "lower_mark_eV": -6.9, "upper_mark_eV": -0.9}, "P 3p": {"electrons_per_atom": 3.5, "centre_eV": -4.59, "lower_mark_eV": -7.3, "upper_mark_eV": -1.3}}, "states_at_the_fermi_level_per_eV_per_atom": 0.27, "mean_states_per_eV_per_atom_in_ranges_from_the_fermi_level": {"−1.5 to 0 eV": 0.49, "−0.3 to 0 eV": 0.31, "0 to 0.3 eV": 0.3, "0 to 1.5 eV": 0.37}, "shares_at_the_fermi_level_percent": {"Pt 5d": 33, "As 4p": 26, "La 5d": 17, "P 3p": 7, "La 4f": 5, "As 4s": 3, "the rest": 8}, "states_at_the_fermi_level_per_eV_per_atom_of_its_element": {"La 5d": 0.23, "La 4f": 0.068, "Pt 5d": 0.22, "As 4s": 0.026, "As 4p": 0.23, "P 3p": 0.18}}, "ground_state": {"method": "r²SCAN", "program": "our DFT code", "energy_above_hull_meV_per_atom": 91, "magnetic_order": "none"}, "notes_on_the_results": {"notes": ["Part of La 5d lies far down, among the s bands, which pull its lower mark down to −9.4 eV, so that isn't given as a value.", "Within 1.5 eV of the Fermi level the density of states, per eV and atom and averaged over about 0.1 eV, is highest (0.71) at −0.95 eV. It stays above half of that from −1.28 to −0.28 eV. Within 1.5 eV of the Fermi level it is lowest (0.27) at the Fermi level."]}, "run_times": {"this_property": ["Our DFT code, r²SCAN single point with density of states (10 atoms, 256 k-points, 1,575-point k-mesh for the density of states): 28 s on 16 vCPUs (AMD EPYC)."]}}